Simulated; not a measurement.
{"formula": "BaPuO3", "space_group": "Pm-3m", "property": "effective masses", "method": {"name": "r²SCAN without spin–orbit coupling or phonons, as the bare bands' conductivity masses, averaged over each edge's carriers at 300 K", "program": "The DFT code and BoltzTraP2 26.3.1"}, "notes": ["The distance to the next band is the least at one k-point, among the states within 0.1 eV of the edge.", "The moments are held in their order, which a real crystal may have lost at 300 K. Another order, even of nearly the same energy, can halve or double a heavy mass.", "Values are capped at 50 mₑ. A heavier mass is only rough, and the interpolation's noise can make it far too light.", "In reality an actinide's 5f bands are much changed by spin–orbit coupling and by correlation, which are left out, so the figures for any edge that is made of them are only a rough guide.", "The remaining notes are on the crystal's structure and ground state.", "A real form can lie above another if it is made at high pressure or temperature. DFT can also misrank two forms, as r²SCAN puts rutile above anatase, and hcp Co above bcc.", "A partly filled 5f shell has several states in r²SCAN, and a calculation can end in one that is up to 0.1 eV per atom above the lowest, with another gap and another ranking of the magnetic orders.", "r²SCAN puts the filled 5f levels of plutonium too high and the empty ones too low, so the real gap may be much wider than r²SCAN's, as it was by 1.5 to 2 eV in our tests of three dioxides.", "With spin–orbit coupling a gap in r²SCAN is usually too narrow, so it needn't be nearer the real one than the gap without.", "r²SCAN can choose the wrong magnetic order, or give one to a crystal that really has none."], "caution": "Some of these results are doubtful; see the notes after them.", "structure": {"cell": {"a": 4.393}, "sites": [["Ba", "1a", 0, 0, 0], ["Pu", "1b", 0.5, 0.5, 0.5], ["O", "3c", 0, 0.5, 0.5]], "relaxed_in": "r²SCAN", "starting_structure": "a calculated one from the Materials Project"}, "values": {"electron_mass_mₑ": 2.6, "electron_density_of_states_mass_mₑ": 5.0, "effective_density_of_conduction_states_at_300_K_per_cm3": 2.8e+20, "distance_to_the_next_conduction_band_of_its_spin_eV": 0.0, "hole_mass_mₑ": "over 50", "hole_density_of_states_mass_mₑ": "over 50", "distance_to_the_next_valence_band_of_its_spin_eV": 0.25}, "ground_state": {"method": "r²SCAN", "program": "dft", "energy_above_hull_meV_per_atom": 46, "magnetic_order": "antiferromagnetic"}, "notes_on_the_results": {"notes": ["Three bands of one spin meet at the conduction bottom, to within 5 meV.", "Holes: 2500 mₑ in all directions. Their density-of-states mass, with all bands and valleys, is 56 mₑ. At the edge's own wavevector, the next band of its spin lies 0.42 eV lower. Among the states within 0.1 eV of the edge, that vertical distance falls to about 0.25 eV.", "HSE06 puts a band edge in another valley, so the masses may differ from these.", "The gap of these bands, 1.12 eV, is well under HSE06's, 3.48, so their edges may be other states than the real ones, or have other shapes.", "The magnetic cell is twice as large as the crystal's primitive cell. That folds the bands, so the next band can be the same one, brought from another wavevector.", "The remaining notes are on the crystal's structure and ground state.", "The crystal lies 46 meV per atom above another structure of this formula, a measured one (COD 2107061) in space group Pnma.", "The ground state's moments on plutonium are the spins alone, without the orbital moments that spin–orbit coupling brings. The real moments on plutonium, and their order, may be quite different, or they may vanish."], "on_the_method": {"known_error": "We have no test on magnets or on bands as narrow as its holes', whose masses depend strongly on the functional, and whose real carriers often hop as small polarons."}}, "run_times": {"this_property": ["r²SCAN single point with band energies, 2 runs (10 atoms, 6×6×6 k-mesh, spin-polarised): 16 s (bands at 11 k-points) and 18 s (bands at 20 k-points) on 4 vCPUs (AMD EPYC).", "r²SCAN single point with band energies, 3 runs (10 atoms, 6×6×6 k-mesh, spin-polarised): from 13 s (bands at 89 k-points) to 24 s (bands at 320 k-points) on 16 vCPUs (AMD EPYC), summing to 58 s.", "BoltzTraP2, band interpolation and Boltzmann transport (10 atoms, 14 bands, 80 irreducible k-points): 10 s on 4 vCPUs (AMD EPYC).", "Together these used 18 vCPU-minutes."]}}